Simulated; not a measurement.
{"formula": "Sr2Ca(PO4)2", "space_group": "R-3m", "property": "surface energy and band edges", "of": {"face": "(0 0 0 1)", "termination": "Sr, with 3 O at 0.61 Å beneath it as cut"}, "method": {"name": "r²SCAN on a slab, with HSE06 for the band edges that are marked so", "program": "dft", "known_error": "In our tests on ten faces, ionisation energies were on average 0.4 eV off in HSE06 and 0.8 in r²SCAN, and up to 1.1 and 1.7 too low (MgO), and seven faces' affinities 0.3 and 0.4 eV off on average, and up to 0.9 and 1.2; the surface energy is untested."}, "notes": ["The cut breaks 24.2 Sr–O (2.66 Å) bonds per nm², for the two new faces together.", "The slab is bare and stoichiometric. A learned potential (PET-OMat) chose its cut and starting positions, from which r²SCAN relaxed it, with its middle held. A reconstruction may have been missed.", "The remaining notes are on the crystal's structure and ground state.", "The gap in r²SCAN is typically 20 to 30% too narrow, by our tests."], "caution": "Some of these results are doubtful; see the notes after them.", "values": {"surface_energy_J_per_m2": 0.64, "ionisation_energy_eV": 4.28, "electron_affinity_eV": -2.08, "ionisation_energy_hse06_eV": 5.06, "electron_affinity_hse06_eV": -2.35, "tensile_surface_stress_averaged_over_directions_N_per_m": 0.3, "outer_atoms_move_out_from_slab_middle_A": {"Sr": -0.17}}, "structure": {"cell": {"a": 5.348, "c": 19.52}, "sites": [["Sr", "6c", 0, 0, 0.2049], ["Ca", "3a", 0, 0, 0], ["P", "6c", 0, 0, 0.4037], ["O", "6c", 0, 0, 0.3258], ["O", "18h", 0.1576, 0.8424, 0.5696]], "relaxed_in": "r²SCAN", "starting_structure": "a calculated one, made by putting other elements into a structure from the Materials Project or the Crystallography Open Database and relaxing it with the learned potential PET-OMat", "slab": {"atoms": 39, "thickness_A": 19.5, "surface_cell": {"a": 5.35, "b": 5.35, "gamma": 120.0}}}, "ground_state": {"method": "r²SCAN", "program": "dft", "energy_above_hull_meV_per_atom": 14, "magnetic_order": "none"}, "notes_on_the_results": {"notes": ["The slab's lowest empty level lies 2.3 eV below the crystal's conduction band. It isn't counted as a state of the face, since it is bound by under 0.7 eV, if at all, and so probably spreads into the vacuum.", "The gap is wider than any in our tests, so the band edges may be off by more than in those."]}, "run_times": {"this_property": ["The learned potential PET-OMat, first guess at the structure, which DFT may not use (13 atoms): 8 s on 4 vCPUs (Intel Xeon).", "The learned potential PET-OMat, screening and relaxations of candidate slabs, 3 runs (at most 128 atoms): from 3.3 min (1 face) to 11 min (14 faces) on 16 vCPUs (AMD EPYC), summing to 18 min.", "r²SCAN relaxation in a fixed cell, 6 runs (cell with vacuum): from 11 s (26 atoms, 9 k-points, 5 steps) to 61 s (78 atoms, 6 k-points, 7 steps) on 16 vCPUs, summing to 3.9 min.", "r²SCAN single point, 5 runs: from 11 s (13 atoms, 4×4×4 k-mesh) to 55 s (26 atoms, 16 k-points, cell with vacuum) on 4 vCPUs (Intel Xeon), summing to 2.2 min.", "r²SCAN single point, 7 runs (cell with vacuum): from 11 s (52 atoms, 8 k-points) to 62 s (130 atoms, 6 k-points) on 16 vCPUs, summing to 3.6 min.", "r²SCAN single point with band energies, 3 runs (cell with vacuum): from 32 s (39 atoms, 16 k-points, bands at 38 k-points) to 2.8 min (78 atoms, 8 k-points, bands at 22 k-points) on 16 vCPUs, summing to 4.5 min.", "r²SCAN single point with band energies, 2 runs (13 atoms, bands at 1 k-point): 7 s (36 k-points) and 8 s (50 k-points) on 4 vCPUs (Intel Xeon).", "HSE06 single point with band energies (13 atoms, 36 k-points, bands at 2 k-points): 19 s on 16 vCPUs (Intel Xeon).", "HSE06 single point, 3 runs (cell with vacuum): from 35 s (26 atoms, 9 k-points) to 2.0 min (78 atoms, 4 k-points) on 16 vCPUs, summing to 3.3 min.", "Together these used 9.2 vCPU-hours.", "These runs were for 3 cuts of its faces together."]}}